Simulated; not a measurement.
{"formula": "Li6NiO4", "space_group": "Pmmn", "property": "refractive index and optical absorption", "method": {"name": "r²SCAN+U by independent particles, moved to HSE06's gap, without excitons, local fields, phonons or spin–orbit coupling", "program": "dft", "known_error": "We have no test on magnets, and in our tests on 54 other crystals with direct gaps over 1.2 eV, it missed the refractive index measured below the gap by 3% on average."}, "notes": ["In a magnet one shift for all transitions is crude, and those within an ion's own shell, which colour many such crystals, are missing.", "The onsets share the error of HSE06's gap. In our tests on 44 magnetic insulators of 3d metals, HSE06 missed the measured gap, mostly an edge of absorption, by 0.7 eV on average, and was usually too wide.", "The remaining notes are on the crystal's structure and ground state.", "In our tests on oxides of divalent Mn or Ni, the gap in r²SCAN with a U was mostly too narrow, by up to 1.8 eV.", "r²SCAN+U can choose the wrong magnetic order, or give one to a crystal that really has none.", "With a U, an order of the d orbitals can distort a crystal far more than it really does."], "caution": "Some of these results are doubtful; see the notes after them.", "structure": {"origin_choice": 2, "cell": {"a": 6.407, "b": 6.603, "c": 4.593}, "sites": [["Li", "2a", 0.25, 0.25, 0.2003], ["Li", "2a", 0.25, 0.25, 0.7007], ["Li", "8g", 0.0313, 0.5311, 0.7529], ["Ni", "2b", 0.25, 0.75, 0.2702], ["O", "4e", 0.25, 0.0189, 0.4601], ["O", "4f", 0.01, 0.25, 0.9633]], "relaxed_in": "r²SCAN+U (U = 2.4 eV on Ni)", "starting_structure": "a calculated one from the Alexandria database"}, "values": {"refractive_index_at_long_wavelengths": 1.71, "electronic_permittivity": 2.94, "refractive_index_at_589_nm": 1.74, "refractive_index_at_589_nm_by_polarisation": {"along a": 1.74, "along b": 1.77, "along c": 1.72}, "birefringence_at_long_wavelengths": 0.039, "birefringence_at_589_nm": 0.044, "abbe_number": 35, "onset_of_direct_absorption_at_1_per_μm_eV": 4.6, "onset_above_band_gap_eV": 0.62, "onset_of_direct_absorption_at_10_per_μm_eV": 4.98, "direct_absorption_at_589_nm_per_μm": 0, "efficiency_of_an_ideal_solar_cell_0.5_μm_thick_by_direct_absorption_percent": 0.0}, "ground_state": {"method": "r²SCAN+U", "program": "dft", "energy_above_hull_meV_per_atom": 38, "magnetic_order": "antiferromagnetic"}, "notes_on_the_results": {"notes": ["Every transition is moved up by 1.00 eV, which makes the least direct gap 3.99 eV, as in HSE06. That is also its band gap.", "The transition across r²SCAN+U's least direct gap is forbidden or nearly so: its Kane energy 2|p|²/m is under 0.01 eV. The first transition at that point whose mean Kane energy is 1 eV or more lies 1.12 eV higher.", "Direct absorption that is under 1 per μm, but can still matter in a thick piece, begins at the least direct gap of 3.99 eV.", "Some polarisation reaches 1 per μm at 4.20 eV, and at 4.64 eV all of them do, a spread of 0.43 eV. By axis, it is first reached at 4.60 eV along a, 4.29 eV along b and 4.64 eV along c. In between, the strongest absorption falls back to 0.66 per μm, at 4.54 eV.", "Up to 11 eV, the mean ε₂, smoothed by 0.1 eV, has peaks of 0.70 at 5.0 eV, 2.0 at 6.0 eV and 3.4 at 9.4 eV.", "The order of its spins splits polarisations that the given structure makes alike, so the spread of the onsets is unsure, and the birefringence may owe something to that order.", "The remaining notes are on the crystal's structure and ground state.", "The crystal's relaxation began in space group P4_2/nmc with 22 atoms in the primitive cell, and didn't keep that symmetry."]}, "run_times": {"this_property": ["HSE06 single point with band energies (44 atoms, 3×3×3 k-mesh, bands at 6 k-points, spin-polarised): 2.2 min on 16 vCPUs (Intel Xeon).", "r²SCAN+U single point with independent-particle optics (44 atoms, 96 k-points, 48-point k-mesh for the optics, 240 bands, k·p interpolation between the k-points, spin-polarised): 2.4 min on 16 vCPUs (Intel Xeon).", "r²SCAN+U single point with independent-particle optics (44 atoms, 96 k-points, 1 k-point for the optics, 80 empty bands, spin-polarised): 46 s on 16 vCPUs (Intel Xeon).", "Together these used 85 vCPU-minutes."]}}